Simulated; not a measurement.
{"formula": "C8H2Ni2O6", "space_group": "R3m", "property": "relaxed structure and formation energy", "method": {"name": "r²SCAN+rVV10", "program": "dft", "known_error": "On molecular and organic crystals with hydrogen in our tests, none with a Hubbard U, it put 14 formation energies 0.1 eV per atom below their measured enthalpies, and made volumes 5% too small, on average. Its competing phases and elements may have used any of our builds. Put on one zero, their energies agreed within 0.13 meV per atom in nine of ten, but about one magnetic run in fifty ended in another state."}, "notes": ["The hull is built from a list of measured and predicted phases of these elements, in the same method. Most of those were relaxed by a learned potential and then loosely by DFT, which in a few left the potential's cell as it was.", "In our tests the cohesive energies of 22 transition metals missed by 0.4 eV per atom on average, and a compound carries its elements' errors in proportion.", "An organic compound can lie far above the hull and still keep, since its bonds change only over high barriers.", "The groups are judged by their atoms' distances, and leave out bonds to metals.", "A label such as H1 counts that element's sites, in the structure's order.", "Our list of phases has no other structure of this formula, so none was compared.", "Without a U, the gap in r²SCAN+rVV10 of a compound with moments on an open d shell can be several times too narrow.", "r²SCAN+rVV10 can choose the wrong magnetic order, or give one to a crystal that really has none."], "caution": "Some of these results are doubtful; see the notes after them.", "values": {"formation_energy_eV_per_atom": -0.589, "energy_above_hull_meV_per_atom": 265, "cohesive_energy_eV_per_atom": 5.77, "band_gap_eV": 2.03, "gap_is_direct": true, "least_direct_gap_eV": 2.03, "density_g_per_cm3": 1.21, "volume_Å3_per_atom": 23.79, "magnetic_order": "antiferromagnetic", "kind_of_order_is_decided_in_this_method": false, "net_moment_μB_per_formula_unit": 0.0, "covalent_groups_of_non_metals_per_formula_unit": {"C8H2O6": 1}, "dimensions_of_bonding": 3, "is_polar": true, "nearest_neighbours_Å": {"H–C": 1.08, "C–O": 1.26, "C–C": 1.38, "Ni–O": 1.95}, "neighbours": {"Ni": "5 O at 1.95 to 2.06 Å [NiO₅ square pyramid]", "H1 and H2": "1 C at 1.08 Å", "C1 and C2": "1 H at 1.08 Å and 2 C at 1.38 to 1.40 Å (C–C–C 123 to 124°)", "C3": "1 O at 1.33 Å and 2 C at 1.40 and 1.43 Å", "C4": "3 C (1 at 1.38, 1 at 1.43 and 1 at 1.46 Å)", "C5": "2 O at 1.26 and 1.29 Å (122° apart) and 1 C at 1.46 Å", "O1 and O3": "1 C at 1.29 to 1.33 Å and 2 Ni at 1.96 to 2.06 Å", "O2": "1 C at 1.26 Å and 1 Ni at 1.95 Å (C–O–Ni 122°)"}, "shortest_distances_of_other_pairs_Å": {"Ni–Ni": 2.88}, "lowest_mixture_of_other_formulas": [{"formula": "NiCO3", "space_group": "R-3c", "share_of_atoms": 0.417, "formation_energy_eV_per_atom": -1.456, "structure_is_from": "the Materials Project"}, {"formula": "C", "share_of_atoms": 0.361}, {"formula": "Ni(OH)2", "space_group": "Cm", "share_of_atoms": 0.139, "formation_energy_eV_per_atom": -1.135, "structure_is_from": "OQMD"}, {"formula": "H2O", "space_group": "R-3", "share_of_atoms": 0.083, "formation_energy_eV_per_atom": -1.067, "structure_is_from": "the Materials Project"}], "energy_above_that_mixture_meV_per_atom": 265}, "structure": {"cell": {"a": 25.763, "c": 6.704}, "sites": [["Ni", "18c", 0.0078, 0.2971, 0], ["H", "9b", 0.1429, 0.8571, 0.2592], ["H", "9b", 0.1746, 0.8254, 0.9619], ["C", "9b", 0.1497, 0.8503, 0.4138], ["C", "9b", 0.1671, 0.8329, 0.8083], ["C", "18c", 0.0059, 0.4551, 0.3778], ["C", "18c", 0.0245, 0.4649, 0.1729], ["C", "18c", 0.0305, 0.4223, 0.0457], ["O", "18c", 0.0125, 0.3694, 0.1156], ["O", "18c", 0.0521, 0.2821, 0.2051], ["O", "18c", 0.0791, 0.3409, 0.8078]], "relaxed_in": "r²SCAN+rVV10", "before_relaxation": {"source": "a measured one from the Crystallography Open Database", "space_group": "R3m", "cell": {"a": 25.797, "c": 6.729}, "sites": [["Ni", "18c", 0.0048, 0.291, 0], ["H", "9b", 0.1427, 0.8573, 0.2802], ["H", "9b", 0.1728, 0.8272, 0.9752], ["C", "9b", 0.1472, 0.8528, 0.4272], ["C", "9b", 0.1662, 0.8338, 0.8092], ["C", "18c", 0.0087, 0.4552, 0.3849], ["C", "18c", 0.0273, 0.4676, 0.1789], ["C", "18c", 0.0347, 0.4242, 0.0559], ["O", "18c", 0.0144, 0.3709, 0.1259], ["O", "18c", 0.0519, 0.2765, 0.2172], ["O", "18c", 0.0769, 0.3357, 0.8062]]}}, "measured": ["Measured at an unlisted temperature: a = 25.797 Å and c = 6.729 Å (Kapelewski et al., Journal of the American Chemical Society, 2014; COD 4122455). The relaxed volume is 0.6% smaller. In the measured cell, the relaxed fractional coordinates put every atom within 0.15 Å of its measured place. One C atom's nearest O in the measured crystal lies at 1.25 Å, and in the relaxed one those two lie 1.33 Å apart. Either the calculation or the measurement may be at fault, since published coordinates are often much less sure than the cell."], "notes_on_the_results": {"notes": ["DFT reaches this structure both by itself and after a learned potential has taken the relaxation's first steps. No distortion of lower symmetry was looked for, except any that an order of spins or orbitals brings, so the crystal may be unstable against one.", "The formula unit of a net moment is C4HNiO3.", "Through its 5 O, Ni shares edges with 2 Ni. That count leaves out C.", "The formation energy is relative to ferromagnetic fcc Ni, H₂ molecules, graphite and O₂ molecules.", "The magnetic order is undecided, since the lowest states are too close to rank with confidence.", "The gap depends on the order: in r²SCAN+rVV10 and on the same k-points, another state, with a net moment of 2.0 μB per formula unit, has a gap that is 0.12 eV narrower.", "The band gap is direct, at a point near k = (0.99, 0.01, 0.14). The conduction bands are as low at the zone-boundary point k = (0.5, 0.5, 0), to within 0.01 eV. Here k is in the reciprocal axes of the conventional cell."]}, "run_times": {"relaxation_and_ground_state": ["The learned potential PET-OMat, first guess at the structure, which DFT may not use (54 atoms): 10 s on 4 vCPUs (Intel Xeon).", "r²SCAN+rVV10 single point, 19 runs (spin-polarised): from 14 s (54 atoms, 7 k-points, light settings) to 2.0 min (54 atoms, 54 k-points) on 16 vCPUs (AMD EPYC), summing to 12 min.", "r²SCAN+rVV10 single point (54 atoms, 7 k-points, light settings): 33 s on 4 vCPUs (AMD EPYC).", "r²SCAN+rVV10 relaxation, 2 runs (54 atoms, spin-polarised): 39 s (7 k-points, 7 steps) and 77 s (8 k-points, 8 steps) on 16 vCPUs (AMD EPYC).", "r²SCAN+rVV10 single point with band energies, 2 runs (54 atoms, 54 k-points, spin-polarised): 2.7 min (bands at 37 k-points) and 3.3 min (bands at 34 k-points) on 16 vCPUs (AMD EPYC).", "Together these used 5.3 vCPU-hours."]}}